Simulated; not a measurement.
{"formula": "La5GaBi2", "space_group": "Pbam", "property": "magnetic moments under pressure", "method": {"name": "r²SCAN+rVV10, from cells of slightly less and more volume with the shape and atoms relaxed, at 0 K", "program": "dft", "known_error": "In our tests of r²SCAN on three strongly magnetic metals, the net moment's fall with pressure was within 12% of the measured one in two of them, but three times too small in YFe₂, and in 29 crystals whose d ln m/d ln V was 1 or more, another meta-GGA found no magnetic order in half, and typically differed by a factor of two in the rest."}, "notes": ["The values leave out spin–orbit coupling.", "The remaining notes are on the crystal's structure and ground state.", "r²SCAN+rVV10 can give a metal moments that are too large, or that the real one lacks, and can choose the wrong order."], "caution": "The crystal's structure or ground state is in some doubt; see the notes after the results.", "values": {"log_moment_slope_with_log_volume": 3.45, "hydrostatic_bulk_modulus_GPa": 45.5}, "structure": {"cell": {"a": 8.513, "b": 13.136, "c": 4.782}, "sites": [["La", "2a", 0, 0, 0], ["La", "4g", 0.1408, 0.2922, 0], ["La", "4h", 0.2039, 0.564, 0.5], ["Ga", "2c", 0, 0.5, 0], ["Bi", "4h", 0.0827, 0.8252, 0.5]], "relaxed_in": "r²SCAN+rVV10", "starting_structure": "a calculated one from the Alexandria database"}, "ground_state": {"method": "r²SCAN+rVV10", "program": "dft", "energy_above_hull_meV_per_atom": 7, "magnetic_order": "ferromagnetic", "kind_of_order_is_decided_in_this_method": false}, "notes_on_the_results": {"notes": ["With 2% less and more volume (steps of 0.02 in ln V), and the shape and atoms relaxed, in the same magnetic order, the pressure changes by +0.93 and −0.89 GPa, which is a bulk modulus of 45.5 GPa. Each 1% of volume changes a by 0.43%, b by 0.34% and c by 0.23%.", "The integral of the spin density's size, which is 0.44 μB per atom, changes by −8.38% when squeezed and by +5.44% when stretched, so d ln m/d ln V is 3.45. The net moment changes by −0.260 and +0.164 μB per formula unit.", "The remaining notes are on the crystal's structure and ground state.", "The magnetic order is undecided, since the lowest states are too close to rank with confidence."]}, "run_times": {"this_property": ["r²SCAN+rVV10 relaxation in a fixed cell, 6 runs (16 atoms, 180 k-points, spin-polarised): from 2.3 min (1 step) to 4.8 min (4 steps) on 16 vCPUs (Intel Xeon), summing to 23 min."]}}